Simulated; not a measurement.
{"formula": "Hf5Ge2Si2", "space_group": "Cmce", "property": "Bader charges", "method": {"name": "r²SCAN, with Bader's analysis of the density", "program": "our DFT code", "known_error": "In our tests on over 100 crystals, our DFT code's and VASP's mean charges of an element differed by 0.01 e in the median, and by about 0.3 e at most, in perchlorates, where our DFT code's match a calculation with all the electrons."}, "notes": ["Sites are numbered by element in the order of the structure's list, and are given only where an element's atoms differ by 0.05 e or more.", "A Bader charge is not an oxidation state: in a salt it's usually smaller, and in an alloy it also counts how the atoms share the space.", "Our own script averages the atoms' charges, and gives any maximum of the density on a bond between two like atoms of a non-metal or metalloid to those atoms.", "Electrons between the atoms, as in an electride, count as an atom's unless the density has a maximum there.", "The values leave out spin–orbit coupling."], "values": {"mean_charges_e": {"Hf": 1.37, "Ge": -1.71, "Si": -1.71}, "charges_of_unlike_sites_e": {"Hf1": 1.17, "Hf2": 1.42}, "mean_basin_volumes_Å3": {"Hf": 15.0, "Ge": 24.7, "Si": 21.0}}, "structure": {"cell": {"a": 13.486, "b": 7.048, "c": 7.008}, "sites": [["Hf", "4a", 0, 0, 0], ["Hf", "16g", 0.1337, 0.1683, 0.3323], ["Ge", "8d", 0.2054, 0, 0], ["Si", "8f", 0, 0.1262, 0.6255]], "relaxed_in": "r²SCAN", "starting_structure": "a calculated one from the Alexandria database"}, "ground_state": {"method": "r²SCAN", "program": "our DFT code", "energy_above_hull_meV_per_atom": 19, "magnetic_order": "none"}, "run_times": {"this_property": ["Our DFT code, r²SCAN single point with Bader charges (18 atoms, 256 k-points): 53 s on 16 vCPUs (Intel Xeon)."]}}